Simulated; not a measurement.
{"material": "amorphous C₇₈H₂₂ at 1.854 g/cm³", "nominal_atomic_percent": {"C": 78.0, "H": 22.0}, "how_its_cells_were_made": "Learned potentials (NEPs) cooled 6 melts of about 118 atoms (starting temperature 4000 K) at 140 K/ps, at the stated density. Of several coolings of each, the amorphous one of lowest energy was annealed by the learned potential PET-MAD. The amorphous ones were 4 from NEP89. VASP, in r²SCAN+rVV10 without spin, then relaxed each glass's atoms at 0 K. Springs hindered gas molecules from forming while it was hot. The density is an input. So fast a quench leaves far more dangling bonds than a real film has, and the composition may really crystallise or unmix.", "cell": "Number 2 of 4. One cell's values scatter about the glass's.", "atoms_in_the_cell": {"C": 92, "H": 26}, "structure": {"method": "A learned potential's quench, last relaxed in r²SCAN+rVV10 by our DFT code.", "cubic_cell_side_angstrom": 10.044, "positions_angstrom": {"C": [[2.06, 2.95, 7.3], [7.19, 7.31, 8.53], [2.75, 6.31, 1.28], [4.95, 2.7, 7.98], [4.46, 0.52, 7.27], [9.68, 6.19, 8.4], [1.46, 8.27, 8.3], [7.08, 9.37, 3.96], [2.48, 3.9, 1.49], [7.92, 9.06, 5.14], [0.8, 6.14, 9.2], [3.35, 1.11, 7.79], [5.9, 5.68, 9.46], [7.28, 0.76, 1.81], [6.96, 1.22, 7.59], [5.54, 6.25, 7.0], [2.56, 5.82, 5.05], [7.3, 6.02, 5.22], [1.1, 8.68, 3.33], [6.85, 6.08, 2.77], [2.42, 8.85, 3.64], [6.08, 6.46, 5.69], [2.01, 0.69, 7.97], [4.2, 8.51, 1.78], [7.64, 2.22, 8.32], [6.74, 6.22, 0.39], [6.92, 2.91, 9.31], [2.75, 7.29, 0.2], [1.13, 3.72, 3.85], [1.58, 5.35, 6.12], [9.54, 1.69, 0.96], [4.94, 6.68, 4.75], [4.05, 9.09, 5.25], [0.56, 8.05, 2.07], [1.7, 2.76, 1.34], [2.91, 9.67, 4.67], [0.31, 0.44, 0.99], [7.52, 7.27, 9.88], [2.41, 1.55, 1.4], [5.63, 3.37, 8.96], [2.95, 6.59, 2.67], [1.07, 5.01, 3.44], [6.26, 4.03, 1.2], [5.75, 9.0, 3.54], [9.86, 5.66, 3.07], [2.51, 9.58, 0.01], [1.74, 7.19, 9.21], [8.72, 4.86, 3.62], [7.52, 5.64, 3.91], [1.03, 5.04, 10.04], [5.95, 0.41, 1.51], [5.55, 1.44, 7.5], [8.02, 7.84, 7.48], [3.52, 7.96, 3.07], [1.8, 0.52, 0.78], [6.76, 5.44, 1.55], [9.93, 9.24, 3.92], [3.26, 8.56, 0.57], [2.1, 5.08, 0.93], [7.85, 0.2, 7.16], [9.66, 6.89, 2.49], [9.31, 9.16, 5.15], [9.37, 7.4, 7.65], [1.22, 1.75, 7.64], [7.82, 10.03, 2.91], [6.14, 6.35, 8.26], [4.51, 9.3, 6.53], [9.01, 4.98, 8.19], [9.23, 0.43, 7.18], [0.36, 8.27, 7.37], [2.26, 5.84, 3.68], [8.97, 2.53, 8.27], [8.11, 1.82, 1.15], [7.45, 8.91, 6.55], [4.18, 5.98, 6.86], [9.83, 1.61, 7.65], [7.25, 2.98, 0.6], [5.28, 9.47, 2.28], [1.44, 3.91, 6.58], [3.79, 6.19, 5.56], [3.44, 2.57, 8.03], [10.03, 2.8, 3.97], [0.21, 3.91, 9.94], [5.3, 4.39, 9.96], [9.37, 3.83, 8.85], [9.91, 9.36, 1.65], [0.02, 9.43, 6.46], [4.65, 8.11, 4.22], [1.95, 9.48, 8.73], [8.78, 3.58, 4.02], [0.41, 2.82, 0.75], [9.14, 9.65, 2.85]], "H": [[1.78, 5.97, 6.99], [4.25, 4.46, 0.19], [7.89, 3.13, 4.45], [4.95, 8.45, 7.03], [2.11, 3.34, 4.12], [2.35, 0.43, 5.11], [3.17, 2.78, 9.07], [0.09, 2.18, 4.87], [0.43, 3.58, 6.36], [0.58, 5.63, 5.78], [8.08, 5.76, 5.93], [6.54, 7.12, 2.75], [8.28, 7.87, 0.32], [4.83, 7.66, 1.46], [6.38, 8.85, 6.59], [8.62, 7.17, 2.39], [3.56, 5.67, 7.69], [5.47, 0.8, 0.62], [8.25, 4.89, 7.42], [10.01, 2.06, 3.16], [3.39, 3.83, 2.07], [1.28, 7.76, 1.36], [0.96, 9.88, 6.17], [5.7, 3.61, 2.05], [5.07, 6.04, 3.86], [3.48, 1.57, 1.54]]}}, "density": {"method": "It's an input.", "g_per_cm3": 1.85}, "pressure": {"method": "The static pressure at that density, in r²SCAN+rVV10 by our DFT code.", "known_error": "It was within 1.5 GPa of VASP's in 19 films. It depends on the quench, and isn't a prediction of a deposited film's stress.", "gpa": 2.3}, "thermal_conductivity": {"method": "Calculated by the harmonic theory of Allen and Feldman, in r²SCAN+rVV10 without spin, by our plane-wave PAW DFT code. That relaxed the cell's atoms again at its volume, to 0.003 eV/Å, and found its force constants by perturbation theory, at 500 eV and the k-point (¼, ¼, ¼). They were interpolated to 4×4×4 wavevectors. The long-ranged forces of the Born charges are left out in this cell, where the filled and empty levels at that k-point, which may be a defect's, lie within 0.5 eV, and the levels there are smeared by 0.05 eV. A mode's diffusivity sums its couplings to the others by the heat flux, and we gave that sum's delta function a Gaussian's standard deviation of 2.6 meV, which is four spacings of the lower half of the modes. The modes have Bose–Einstein statistics, and the structure is frozen at every temperature. Anharmonicity, the long free paths of sound waves, any electrons' heat and a film's interfaces are left out.", "known_error": "It failed its check, and can read far too low. For 17 films of silicon nitride, silicon and carbon at room temperature, it gave a median 0.7 of the measured value, and 0.4 to 1.0 for eight in ten. It told them apart no better than one constant does. Hydrogenated silicon came out at a third of the measured value, and a bulk diamond-like carbon at under a tenth. Three carbon films read 0.8 to 1.5 at room temperature, and 0.4 to 0.9 at 100 K.", "cautions": ["Some of these results are doubtful; see the notes after them."], "at_300_k_w_per_m_k": 1.19, "along_x_y_and_z_at_300_k_w_per_m_k": [1.39, 1.17, 1.02], "by_temperature_w_per_m_k": {"100 K": 0.352, "150 K": 0.589, "200 K": 0.816, "250 K": 1.02, "300 K": 1.19, "400 K": 1.46, "500 K": 1.64, "600 K": 1.76}, "notes_on_the_results": {"cautions": ["In this cell, halving or doubling the Gaussian changes the value at 100 K by 13%."]}}, "notes_on_the_results": {"remarks": ["2 of the 6 melts ended with crystallites or stacked layers, and are left out."]}, "run_times": ["r²SCAN+rVV10 relaxation, perturbation theory and Allen–Feldman sums in our DFT code (118 atoms): 516 s on 16 vCPUs (AMD EPYC)."]}